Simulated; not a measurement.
{"material": "amorphous SiO₂/largely crystalline HfO₂ with an oxide layer of 50% Dy and 50% Ga", "family": "dipole layers between amorphous silica and largely crystalline hafnia", "design": {"dopant": "Ga", "codopant": "Dy", "share": 50}, "added_cations_1e14_per_cm2": {"Dy": 3.63, "Ga": 3.63}, "method": "Learned potentials made this structure. NEP89 quenched the two films, and PET-MAD relaxed them, and then, with every mass set to 25 u, melted the middle of the stack at 5000 K, held it at 3200 K for 4.5 ps, cooled it to 1400 K in 9 ps and then to 100 K, and relaxed it. r²SCAN in our DFT code at 500 eV (PAW, Γ point, dipole correction) then relaxed it for up to 12 steps, towards 0.12 eV/Å. Atoms tagged 0 stayed where the potentials put them, and those tagged 2 moved as one body. The undoped stacks' and crystalline oxides' values were calculated beforehand in our DFT code, with the same PAW files. A threshold shift is the vacuum step of a blank, which is the same stack with a layer of HfO₂, less this stack's. The learned potential is poor for open 4f shells, so it melted Y in place of Dy, and only the DFT relaxation tells the two apart. There Dy is trivalent, with its 4f electrons held in the core, so their levels are left out of the gap.", "check_against_measurements": "This method missed its check: for six elements, differences between mean shifts were 0.32 V off, where 0.25 was allowed and predicting no change gives 0.44. That supports a large change's direction, and not its size. The other quantities are unchecked. Measured with Dy alone, in other stacks: about −0.25 V from a 1 nm cap, of which an unknown share reached the interface (Van Elshocht et al., Journal of Vacuum Science and Technology B 27, 209, 2009). No measured shift was compared for Ga.", "limits": "There is no silicon channel, gate metal or fixed charge, and the layer was put at the interface by hand. The potentials have no explicit long-range electrostatics. PET-MAD's energies favour large dipoles more than r²SCAN's do, so it probably exaggerates differences between layers. The slab's free faces can set its gap. The melt's height is fixed by an assumed volume for each oxide, which the added thickness mostly repeats.", "note": "This is one small glass. Its step scatters from glass to glass by 0.6 to 1.2 V, depending on the layer, so only the mean of many is a prediction. A state's shares are as our DFT code divides it among the atoms, and another division would give other shares.", "caution": "Some of these results are doubtful; see the notes after them.", "zero_of_the_shifts": "The blank only adds HfO₂ to HfO₂, which should shift nothing, yet its vacuum step lies 0.26 ± 0.05 V from that of the stack with no layer, for an unknown cause. So the zero of these shifts is unsure by about that much, and those from the blank were mostly more negative than the measured ones. This layer's mean shift is negative from the blank and positive from the stack with no layer, so the calculation doesn't show which way it moves a threshold.", "threshold_shift_of_all_cells_V": {"mean": -0.204, "standard_error": 0.069, "cells": 127, "mean_from_the_stack_with_no_layer": 0.061}, "r2SCAN": {"vacuum_step_hafnia_less_silica_eV": -0.301, "slab_gap_eV": 3.92, "highest_filled_state_shares": {"O": 0.96, "Si": 0.0, "Hf": 0.04, "Dy": 0.0, "Ga": 0.0}, "lowest_empty_state_shares": {"O": 0.48, "Si": 0.06, "Hf": 0.43, "Dy": 0.0, "Ga": 0.03}, "threshold_shift_V": -1.556, "largest_force_left_eV_per_angstrom": 0.114, "dopants": {"Dy": {"effective_coordination_number": 5.24, "oxygen_bond_angstrom": 2.267, "share_of_its_oxygens_on_Si": 0.22, "share_of_its_oxygens_on_Hf": 0.89}, "Ga": {"effective_coordination_number": 4.31, "oxygen_bond_angstrom": 1.864, "share_of_its_oxygens_on_Si": 0.41, "share_of_its_oxygens_on_Hf": 0.76}}, "Si_O_Si_bridges": 38, "oxygens_on_one_Si": 20, "O_O_bonds": 0}, "structure_from_the_learned_potentials": {"cell_angstrom": [10.5, 10.5, 29.0], "elements": "O O Si O Si O O O O O Si Si O O O O O O O Si O O Si O O O O O Si O O O O Si O Si O Si O O Si O O O Si O O O Si O Si Si Si Si Si O O O O O O O O O Si Si Si Si O Si O Si Hf O O O Hf Hf O O O O O O Hf Hf O O O O O O O O O O O O O O O Hf Hf O O Hf Hf O O Hf Hf O O O Hf O O Hf Hf Hf O Hf O O O O O Hf O O Hf Hf O Hf O O O O Hf Hf O O Hf Hf O O O O Dy Dy O Ga O Ga O Dy Ga O O O O Ga Dy O", "tags": "00010011011110000011101100110101000001010110010010111111110011111000000011221221212122212111122122222211211112222122112211212112221121111212111211111111111111111111", "positions_angstrom": [[3.497, 2.172, 6.286], [4.709, 10.22, 8.614], [0.591, 2.062, 8.648], [7.573, 2.618, 9.338], [2.102, 1.363, 6.297], [1.678, 7.81, 5.189], [0.854, 2.024, 10.232], [6.644, 6.335, 15.201], [9.574, 1.588, 8.305], [8.745, 0.372, 10.397], [6.921, 4.008, 9.76], [9.146, 5.378, 11.624], [7.429, 8.578, 14.813], [1.025, 2.388, 5.631], [9.637, 4.157, 6.38], [4.038, 8.484, 5.841], [7.383, 0.137, 8.256], [5.687, 0.768, 6.446], [4.567, 8.119, 10.909], [5.973, 7.784, 14.842], [10.106, 6.277, 10.48], [10.448, 8.305, 8.922], [4.665, 1.023, 9.626], [8.005, 4.84, 10.635], [1.365, 6.654, 7.569], [8.922, 6.267, 8.0], [8.283, 8.125, 10.122], [2.229, 7.644, 9.874], [2.509, 8.99, 5.947], [7.322, 9.613, 12.067], [2.26, 10.498, 5.421], [3.312, 1.182, 10.495], [4.19, 7.248, 8.217], [8.236, 1.189, 9.124], [9.948, 6.637, 5.654], [6.011, 10.142, 7.588], [7.526, 5.428, 5.96], [3.821, 7.192, 9.825], [5.747, 3.474, 6.361], [4.988, 1.586, 17.924], [4.978, 2.168, 6.901], [8.595, 6.22, 12.844], [10.403, 4.409, 11.992], [4.911, 2.234, 8.544], [9.001, 5.64, 6.508], [5.674, 3.696, 10.686], [5.216, 6.1, 6.321], [1.629, 1.094, 7.845], [2.082, 1.907, 11.296], [0.963, 3.523, 8.008], [4.3, 8.691, 12.463], [9.337, 7.204, 9.296], [3.913, 2.581, 17.254], [3.2, 5.207, 14.133], [8.626, 9.431, 11.127], [3.593, 5.673, 10.407], [2.717, 8.749, 12.783], [4.476, 4.602, 13.332], [6.573, 4.87, 8.414], [2.074, 9.091, 7.499], [6.835, 1.617, 12.978], [5.913, 0.872, 10.633], [2.569, 3.526, 11.425], [3.649, 6.134, 15.352], [6.274, 0.37, 12.151], [6.244, 4.941, 6.807], [4.938, 7.596, 6.849], [1.471, 7.997, 8.495], [6.199, 8.6, 7.121], [1.042, 6.544, 5.97], [1.518, 5.007, 5.686], [0.704, 3.779, 6.406], [8.863, 3.586, 16.696], [8.018, 10.428, 20.101], [6.322, 6.486, 21.996], [9.822, 3.964, 21.806], [3.66, 7.25, 17.15], [8.072, 5.371, 22.288], [8.068, 9.25, 23.742], [2.813, 3.007, 18.391], [6.322, 3.962, 21.804], [7.248, 4.481, 17.804], [2.822, 6.486, 21.998], [9.456, 5.24, 15.571], [4.571, 5.372, 22.288], [1.07, 0.124, 22.274], [8.075, 6.811, 23.808], [4.654, 5.187, 20.132], [9.821, 1.243, 21.988], [2.628, 5.758, 18.105], [7.173, 3.699, 15.336], [10.024, 9.291, 11.91], [4.312, 8.045, 19.124], [4.569, 9.251, 23.746], [4.572, 6.811, 23.811], [2.899, 9.513, 17.508], [6.319, 9.214, 21.793], [4.57, 3.997, 23.757], [9.822, 6.489, 21.986], [4.569, 1.556, 23.803], [9.822, 9.217, 21.791], [6.322, 7.961, 23.379], [4.732, 0.015, 16.728], [1.162, 0.228, 20.128], [2.822, 9.212, 21.792], [8.816, 6.904, 14.744], [6.42, 5.69, 19.203], [8.297, 5.345, 20.153], [3.235, 1.512, 16.155], [1.07, 5.372, 22.287], [9.822, 7.959, 23.373], [1.072, 3.998, 23.759], [1.071, 1.555, 23.805], [5.369, 6.175, 17.55], [2.822, 7.96, 23.379], [2.82, 1.238, 21.987], [9.894, 10.443, 17.745], [2.734, 9.31, 19.618], [9.821, 2.705, 23.386], [6.321, 2.704, 23.384], [6.064, 0.548, 15.415], [1.521, 5.328, 11.297], [8.07, 3.997, 23.761], [10.478, 7.842, 14.196], [2.82, 3.962, 21.803], [0.984, 8.31, 18.907], [1.701, 7.39, 16.345], [4.57, 0.122, 22.272], [1.066, 6.81, 23.808], [6.321, 1.239, 21.99], [9.783, 0.727, 19.508], [2.826, 4.524, 19.608], [8.071, 1.555, 23.807], [0.788, 9.01, 16.886], [0.971, 5.043, 20.215], [4.483, 10.359, 20.158], [9.441, 2.604, 18.968], [1.07, 9.25, 23.745], [0.904, 9.316, 13.334], [8.071, 0.125, 22.273], [6.393, 9.857, 17.797], [0.308, 3.082, 16.374], [6.154, 9.238, 19.651], [2.821, 2.704, 23.382], [8.536, 1.642, 15.822], [4.88, 10.193, 12.658], [9.424, 8.026, 16.81], [2.143, 4.098, 14.688], [8.058, 10.067, 16.404], [9.54, 7.122, 18.973], [9.978, 5.159, 18.083], [4.354, 4.362, 11.583], [7.26, 7.547, 19.284], [6.013, 4.862, 16.272], [1.65, 1.232, 12.693], [1.468, 1.991, 14.955], [9.784, 4.215, 19.777], [4.52, 3.809, 16.459], [4.939, 8.479, 15.923], [2.274, 5.95, 12.91], [0.896, 10.254, 15.146], [6.998, 1.992, 14.749], [1.13, 5.176, 16.462], [5.176, 7.724, 13.423]]}, "structure_after_r2SCAN": {"cell_angstrom": [10.5, 10.5, 29.0], "elements": "O O Si O Si O O O O O Si Si O O O O O O O Si O O Si O O O O O Si O O O O Si O Si O Si O O Si O O O Si O O O Si O Si Si Si Si Si O O O O O O O O O Si Si Si Si O Si O Si Hf O O O Hf Hf O O O O O O Hf Hf O O O O O O O O O O O O O O O Hf Hf O O Hf Hf O O Hf Hf O O O Hf O O Hf Hf Hf O Hf O O O O O Hf O O Hf Hf O Hf O O O O Hf Hf O O Hf Hf O O O O Dy Dy O Ga O Ga O Dy Ga O O O O Ga Dy O", "tags": "00010011011110000011101100110101000001010110010010111111110011111000000011221221212122212111122122222211211112222122112211212112221121111212111211111111111111111111", "positions_angstrom": [[3.497, 2.172, 6.286], [4.709, 10.22, 8.614], [0.591, 2.062, 8.648], [7.558, 2.608, 9.295], [2.102, 1.363, 6.297], [1.678, 7.81, 5.189], [0.823, 2.001, 10.224], [6.603, 6.233, 15.1], [9.574, 1.588, 8.305], [8.73, 0.366, 10.397], [6.92, 3.992, 9.746], [9.147, 5.354, 11.586], [7.375, 8.486, 14.72], [1.025, 2.388, 5.631], [9.637, 4.157, 6.38], [4.038, 8.484, 5.841], [7.383, 0.137, 8.256], [5.687, 0.768, 6.446], [4.584, 8.103, 10.842], [5.933, 7.678, 14.741], [10.101, 6.27, 10.454], [10.448, 8.305, 8.922], [4.655, 1.018, 9.614], [8.031, 4.809, 10.58], [1.365, 6.654, 7.569], [8.922, 6.267, 8.0], [8.252, 8.119, 10.068], [2.224, 7.614, 9.866], [2.509, 8.99, 5.947], [7.286, 9.556, 12.017], [2.26, 10.498, 5.421], [3.291, 1.156, 10.458], [4.19, 7.248, 8.217], [8.236, 1.189, 9.124], [9.948, 6.637, 5.654], [6.011, 10.142, 7.588], [7.526, 5.428, 5.96], [3.816, 7.158, 9.806], [5.747, 3.474, 6.361], [4.88, 1.448, 17.77], [4.978, 2.168, 6.901], [8.552, 6.202, 12.769], [10.406, 4.393, 11.952], [4.911, 2.234, 8.544], [9.001, 5.64, 6.508], [5.683, 3.673, 10.672], [5.216, 6.1, 6.321], [1.629, 1.094, 7.845], [2.068, 1.884, 11.261], [0.963, 3.523, 8.008], [4.293, 8.634, 12.396], [9.335, 7.204, 9.287], [3.843, 2.442, 17.047], [3.167, 5.056, 14.065], [8.596, 9.405, 11.089], [3.597, 5.637, 10.355], [2.712, 8.659, 12.705], [4.435, 4.426, 13.281], [6.573, 4.87, 8.414], [2.074, 9.091, 7.499], [6.822, 1.561, 12.902], [5.902, 0.846, 10.603], [2.546, 3.497, 11.345], [3.659, 6.0, 15.242], [6.246, 0.312, 12.108], [6.244, 4.941, 6.807], [4.938, 7.596, 6.849], [1.471, 7.997, 8.495], [6.199, 8.6, 7.121], [1.042, 6.544, 5.97], [1.518, 5.007, 5.686], [0.704, 3.779, 6.406], [8.78, 3.468, 16.56], [7.914, 10.214, 19.909], [6.206, 6.247, 21.804], [9.706, 3.724, 21.614], [3.586, 7.089, 17.022], [7.956, 5.131, 22.096], [7.951, 9.01, 23.549], [2.703, 2.894, 18.127], [6.206, 3.722, 21.612], [7.154, 4.32, 17.655], [2.705, 6.246, 21.805], [9.413, 5.121, 15.434], [4.455, 5.132, 22.096], [0.954, -0.116, 22.081], [7.959, 6.572, 23.616], [4.536, 4.985, 19.95], [9.705, 1.003, 21.796], [2.536, 5.614, 17.965], [7.139, 3.617, 15.17], [9.996, 9.228, 11.852], [4.22, 7.879, 18.948], [4.453, 9.011, 23.553], [4.455, 6.571, 23.619], [2.784, 9.384, 17.348], [6.202, 8.975, 21.6], [4.454, 3.758, 23.565], [9.706, 6.249, 21.794], [4.453, 1.316, 23.61], [9.706, 8.978, 21.598], [6.206, 7.721, 23.186], [4.633, -0.123, 16.567], [1.045, 0.034, 19.944], [2.705, 8.972, 21.599], [8.771, 6.813, 14.706], [6.312, 5.504, 19.06], [8.187, 5.147, 19.978], [3.171, 1.365, 15.958], [0.954, 5.132, 22.094], [9.706, 7.719, 23.181], [0.956, 3.758, 23.566], [0.955, 1.315, 23.612], [5.278, 5.998, 17.41], [2.705, 7.721, 23.186], [2.704, 0.998, 21.794], [9.816, 10.253, 17.6], [2.641, 9.156, 19.445], [9.705, 2.465, 23.194], [6.205, 2.464, 23.192], [5.983, 0.431, 15.279], [1.514, 5.303, 11.234], [7.954, 3.757, 23.568], [10.448, 7.722, 14.102], [2.703, 3.722, 21.61], [0.89, 8.12, 18.732], [1.645, 7.234, 16.168], [4.453, -0.118, 22.08], [0.95, 6.57, 23.616], [6.205, 0.999, 21.798], [9.67, 0.553, 19.348], [2.72, 4.336, 19.428], [7.955, 1.316, 23.614], [0.72, 8.838, 16.739], [0.859, 4.834, 20.025], [4.376, 10.182, 19.969], [9.324, 2.421, 18.797], [0.954, 9.01, 23.552], [0.882, 9.176, 13.264], [7.955, -0.115, 22.08], [6.286, 9.726, 17.643], [0.215, 2.952, 16.251], [6.061, 9.056, 19.474], [2.705, 2.464, 23.19], [8.437, 1.516, 15.755], [4.845, 10.142, 12.609], [9.335, 7.835, 16.672], [2.077, 3.984, 14.604], [7.968, 9.953, 16.303], [9.425, 6.963, 18.836], [9.862, 5.004, 17.934], [4.328, 4.323, 11.524], [7.156, 7.366, 19.105], [5.947, 4.74, 16.113], [1.634, 1.175, 12.628], [1.374, 1.865, 14.845], [9.673, 4.029, 19.608], [4.5, 3.624, 16.227], [4.871, 8.351, 15.8], [2.285, 5.864, 12.849], [0.823, 10.136, 15.025], [6.922, 1.895, 14.672], [1.037, 5.036, 16.352], [5.171, 7.63, 13.307]]}, "notes_on_the_results": {"known_limit": "Where our DFT code holds a lanthanide's 4f shell in the core, it uses pslibrary's PAW files with an added f projector. That projector was set by agreement with VASP, so a repeat in VASP isn't wholly independent. "}, "run_times": ["melt and quench of 2 cells with the learned potential PET-MAD, 64 runs (164 atoms): 2,379 to 7,115 s each on 4 vCPUs (AMD EPYC, Intel Xeon).", "r²SCAN relaxation in our DFT code, 128 runs (164 atoms): 133 to 1,207 s each on 16 vCPUs (AMD EPYC, Intel Xeon).", "HSE06 single point in our DFT code, 4 runs (164 atoms): 446 to 975 s each on 16 vCPUs (AMD EPYC, Intel Xeon)."]}